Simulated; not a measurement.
{"formula": "SrGdAgSe2S", "space_group": "Cmcm", "property": "effective masses", "method": {"name": "r²SCAN+rVV10 without spin–orbit coupling or phonons, as the bare bands' conductivity masses, averaged over each edge's carriers at 300 K", "program": "The DFT code and BoltzTraP2 26.3.1", "known_error": "We have no test on magnets, whose masses depend strongly on the functional."}, "notes": ["A carrier's mass is the harmonic mean over directions.", "The distance to the next band is the least at one k-point, among the states within 0.1 eV of the edge.", "Spin–orbit coupling on its heavy atoms can change the masses markedly.", "The moments are held in their order, which a real crystal may have lost at 300 K. Another order, even of nearly the same energy, can halve or double a heavy mass.", "The remaining notes are on the crystal's structure and ground state.", "The gap in r²SCAN+rVV10 is typically 20 to 30% too narrow, by our tests.", "r²SCAN+rVV10 can choose the wrong magnetic order, or give one to a crystal that really has none."], "values": {"electron_mass_mₑ": 0.82, "electron_masses_by_direction_mₑ": {"along a": 0.59, "along b": 0.85, "along c": 1.3}, "electron_density_of_states_mass_mₑ": 0.82, "effective_density_of_conduction_states_at_300_K_per_cm3": 1.9e+19, "distance_to_the_next_conduction_band_of_its_spin_eV": 0.19, "hole_mass_mₑ": 0.88, "hole_masses_by_direction_mₑ": {"along a": 0.64, "along b": 0.95, "along c": 1.3}, "hole_density_of_states_mass_mₑ": 1.1, "effective_density_of_valence_states_at_300_K_per_cm3": 2.9e+19, "distance_to_the_next_valence_band_of_its_spin_eV": 0.0}, "structure": {"cell": {"a": 4.16, "b": 13.578, "c": 10.404}, "sites": [["Ag", "4c", 0, 0.4757, 0.25], ["Sr", "4c", 0, 0.7429, 0.25], ["Gd", "4a", 0, 0, 0], ["Se", "8f", 0, 0.3554, 0.0556], ["S", "4c", 0, 0.0836, 0.25]], "relaxed_in": "r²SCAN+rVV10", "starting_structure": "a calculated one from the Open Quantum Materials Database"}, "ground_state": {"method": "r²SCAN+rVV10", "program": "dft", "energy_above_hull_meV_per_atom": 7, "magnetic_order": "antiferromagnetic"}, "notes_on_the_results": {"notes": ["The magnetic cell is twice as large as the crystal's primitive cell. That folds the bands, so the next band can be the same one, brought from another wavevector."]}, "run_times": {"this_property": ["r²SCAN+rVV10 single point with band energies, 8 runs (24 atoms, 72 k-points, spin-polarised): from 75 s (bands at 32 k-points) to 4.7 min (bands at 160 k-points) on 16 vCPUs (Intel Xeon), summing to 29 min.", "BoltzTraP2, band interpolation and Boltzmann transport (24 atoms, 20 bands, 620 irreducible k-points): 21 s on 4 vCPUs (AMD EPYC).", "Together these used 7.7 vCPU-hours."]}}